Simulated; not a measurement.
{"formula": "Eu5Nb4O15", "space_group": "P-3m1", "property": "orbital make-up of the electronic states", "method": {"name": "r²SCAN, with Löwdin's projections of the states", "program": "our DFT code", "known_error": "In our tests on 61 crystals, our DFT code and VASP agreed within 0.05 eV on a centre and 1 point on a share nine times in ten, but another choice of orbitals often changes a share by 10 to 60% of itself, and typically moves a centre by 0.1 eV, or by 0.3 for an early metal's d and 0.7 for a metal's p."}, "notes": ["Our DFT code projects the states on free atoms' orbitals, made orthogonal by Löwdin's method, and our own script averages over energy, so counts and shares are approximate.", "A shell's centre is the mean energy of the middle 80% of its filled states, over all its element's atoms, and its marks are the means around their 10% and 90% points. Its count includes its share of the bonds, so a formally empty shell has one too.", "What a shell has below the lowest energy that is counted, as in the 2s bands of N, O and F, is left out, so its count can be short.", "Energies are from the Fermi level, and states are counted down to −12 eV. A shell may have gaps between its marks, so its centre is a mean and needn't be a level. Weight in a distant band can pull a mark far out, and the centre too.", "Densities of states are of both spins, and are converged to about 5%, except beside narrow peaks and in dips. Those at the Fermi level are averaged over about 0.1 eV, so beside a steep edge they take in its tail.", "Most metals' empty p shells aren't projected on, so their neighbours' counts and shares take in part of that weight.", "The d shell of Eu is wide enough to take in part of the neighbours' states, so its weight in the filled states and at the Fermi level can be too high.", "These states are calculated without spin–orbit coupling, which would split Eu 4f.", "The remaining notes are on the crystal's structure and ground state.", "r²SCAN can make the volume of a compound of divalent Eu 5% too small.", "r²SCAN can choose the wrong magnetic order in a metal."], "caution": "The crystal's structure or ground state is in some doubt; see the notes after the results.", "structure": {"cell": {"a": 5.639, "c": 11.418}, "sites": [["Eu", "1a", 0, 0, 0], ["Eu", "2d", "1/3", "2/3", 0.2238], ["Eu", "2d", "1/3", "2/3", 0.5614], ["Nb", "2c", 0, 0, 0.32], ["Nb", "2d", "1/3", "2/3", 0.8954], ["O", "3e", 0.5, 0, 0], ["O", "6i", 0.1641, 0.8359, 0.8037], ["O", "6i", 0.1709, 0.8291, 0.3942]], "relaxed_in": "r²SCAN", "starting_structure": "a calculated one from the Materials Project"}, "values": {"filled_shells": {"Eu 5d": {"electrons_per_atom": 0.8, "centre_eV": -5.65, "lower_mark_eV": -7.3, "upper_mark_eV": -3.8}, "Eu 4f": {"electrons_per_atom": 6.9, "centre_eV": -0.18, "lower_mark_eV": -0.4, "upper_mark_eV": -0.1}, "Nb 4d": {"electrons_per_atom": 2.6, "centre_eV": -6.67, "lower_mark_eV": -8.0, "upper_mark_eV": -3.7}, "O 2p": {"electrons_per_atom": 4.8, "centre_eV": -5.32, "lower_mark_eV": -7.4, "upper_mark_eV": -3.8}}, "states_at_the_fermi_level_per_eV_per_atom": null, "mean_states_per_eV_per_atom_in_ranges_from_the_fermi_level": {"−1.5 to 0 eV": 0.97, "−0.3 to 0 eV": 3.92, "0 to 0.3 eV": 0.2, "0 to 1.5 eV": 0.29}, "shares_at_the_fermi_level_percent": {"Eu 4f": 96, "Nb 4d": 2, "O 2p": 1, "Eu 5d": 1}, "states_at_the_fermi_level_per_eV_per_atom_of_its_element": null}, "ground_state": {"method": "r²SCAN", "program": "our DFT code", "energy_above_hull_meV_per_atom": 16, "magnetic_order": "ferrimagnetic", "kind_of_order_is_decided_in_this_method": false}, "notes_on_the_results": {"notes": ["No value is given for the states at the Fermi level, since the states vary too steeply with energy there for an average to describe them.", "Within 1.5 eV of the Fermi level the density of states, per eV and atom and averaged over about 0.1 eV, is highest (4.79) at −0.15 eV. It stays above half of that from −0.33 to −0.03 eV. Unaveraged, it is under 0.002, as in a gap or a very light band, from about −3.28 to −0.48 eV.", "The remaining notes are on the crystal's structure and ground state.", "The magnetic order is undecided, since the lowest states are too close to rank with confidence.", "r²SCAN puts europium's filled 4f states too high, which often closes a gap, and then makes its magnetic order unreliable. In that functional the crystal's electrons nearly fill whole bands, so the real one may well be a semiconductor."]}, "run_times": {"this_property": ["Our DFT code, r²SCAN single point with density of states (24 atoms, 147 k-points, 1,176-point k-mesh for the density of states, spin-polarised): 1.7 min on 16 vCPUs (AMD EPYC)."]}}